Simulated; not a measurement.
{"formula": "K2AgSbS4", "space_group": "Pnn2", "property": "point defect", "of": {"defect": "W on Sb's site"}, "method": {"name": "r²SCAN+rVV10 supercell at one k-point, searched from several starting structures in PBEsol, corrected for its size, and set against HSE06's band edges", "program": "VASP 6.6.1, with our DFT code for the band edges and the permittivity, and pydefect 0.10.1 for the correction"}, "notes": ["Charges from +1 to −3 were calculated, in a supercell of 64 atoms whose images lie 12.9 Å apart. There, at one mean-value k-point, away from Γ, VASP relaxed 20 defect structures with PBEsol, and then, with r²SCAN+rVV10, the best at each charge that the defect held. A relaxation stops, often at its first step in the second functional, once it is predicted to gain under 4 meV more in the first or 8 meV in the second, and that gain is counted. One that runs out of steps may have up to 50 meV left. The size correction (after Kumagai and Oba) uses a static permittivity of 8.4 to 8.9 by axis.", "Each charge's spin was chosen at a k-point that splits degenerate levels, and in PBEsol unless another came close there, so a higher one may be the true one. Only the nearest neighbours are listed, so longer bonds may be left out.", "The remaining notes are on the crystal's structure and ground state.", "r²SCAN+rVV10 puts Cu's and Ag's filled d levels too high, so such a compound's gap is typically 0.6 to 1.1 eV too narrow, and can close."], "caution": "Some of these results are doubtful; see the notes after them.", "values": {"stable_charges": null, "transition_levels": null, "formation_energy_with_fermi_level_at_valence_band_top_eV": null, "formation_energy_with_fermi_level_in_mid_gap_eV": null}, "structure": {"cell": {"a": 10.212, "b": 10.494, "c": 7.852}, "sites": [["K", "2a", 0, 0, 0], ["K", "2b", 0, 0.5, 0.3376], ["K", "4c", 0.2548, 0.2291, 0.4994], ["Ag", "2a", 0, 0, 0.5125], ["Ag", "2b", 0, 0.5, 0.7968], ["Sb", "4c", 0.2281, 0.7742, 0.5001], ["S", "4c", 0.0449, 0.7974, 0.3196], ["S", "4c", 0.075, 0.2783, 0.8438], ["S", "4c", 0.2145, 0.9486, 0.6881], ["S", "4c", 0.2182, 0.577, 0.64]], "relaxed_in": "r²SCAN+rVV10", "starting_structure": "a measured one from the Crystallography Open Database"}, "ground_state": {"method": "r²SCAN+rVV10", "program": "our DFT code", "energy_above_hull_meV_per_atom": 2, "magnetic_order": "none"}, "notes_on_the_results": {"notes": ["The band edges are HSE06's, by our DFT code, 2.2 eV apart. Aligned by the mean electrostatic potential, HSE06's valence-band top lies 0.42 eV below r²SCAN+rVV10's, and its conduction-band bottom 0.27 eV above r²SCAN+rVV10's, whose gap is 1.51 eV with the supercell's settings. These values leave out spin–orbit coupling, which hardly changes the ground state's gap. Unless it is said below, a deep level stays put while those edges move, so its depth changes by that edge's shift.", "The defect's levels aren't settled, since at a charge of −1 and −3 the whole cell rearranged. Started from the same rearrangement, the perfect supercell gains nothing that matters in PBEsol, so the rearrangement is the defect's own, and reaches too far for this cell.", "The study goes on without counting those runs of the defect, so none of the numbers below is settled. That leaves no calculated state at a charge of −3, though one there may be stable. It may lie far lower, so any formation energy below may be far too high, and any charge beyond those that were calculated is a guess. As the Fermi level rises through the gap, the defect's charge goes from +1 to 0, then −2. (+1/0) lies 1.19 eV above the valence-band top and 1.01 eV below the conduction-band bottom: its electron traps itself on a single W (one with 4 S neighbours). That comes from the closed shell's own orbital, counted from the band edge, which avoids the self-interaction that spreads such a carrier. This level moves with that edge, so HSE06's shift is no part of its depth. (0/−2) isn't settled: it comes out 2.08 eV above the valence-band top and 0.12 eV below the conduction-band bottom, but would move towards the trapped electron's level by as much as that one is too deep, divided by its change of charge. The crossing (+1/−2) doesn't depend on that, and lies 1.78 eV above the valence-band top. A missing state could only deepen the donor level.", "At a charge of +1, it has 4 S at 2.19 to 2.24 Å, where Sb had 4 S at 2.35 Å. At a charge of −2, with one unpaired electron and 88% of the atoms' spin on four S and one Sb, it has 4 S at 2.20 to 2.25 Å, where Sb had 4 S at 2.35 Å. At a charge of 0 the defect has the trapped electron. 67% of its orbital is on one W. The W's 4 bonds to S, of 2.19 to 2.24 Å, lengthen by 0.03 Å. Farther out, one Ag at 4.09 Å moves most, by 0.16 Å.", "Formation energy, not settled: 0.95 eV with the Fermi level in mid-gap (−0.15 eV at the valence-band top and 0.80 eV at the conduction-band bottom), under the conditions of growth that favour the defect most, with chemical potentials, counted from the elements at 0 K, of −2.67 eV for W and −0.84 eV for Sb, in equilibrium with solid AgS₂ (structure by analogy), solid KAg₅S₃ from the Materials Project, solid KSbS₂ from the Materials Project, solid K₃SbS₄ from the Materials Project and solid K₂WS₄ from the Materials Project. Where the energy is below zero, the defect would form until it had moved the Fermi level. These energies put the crystal 2 meV per atom above its competing phases of other formulas, which is within the functional's error, so it is taken as level with them, which narrows the chemical potentials' range or fixes them.", "At a charge of 0 the defect can capture a hole from the valence-band top, which frees 1.19 eV. Its luminescence isn't settled, since its levels aren't, so these numbers are only for information. The atoms then move, by 2.7 amu^½ Å in mass-weighted distance, and give 0.32 eV to phonons, so the emission peaks at 0.87 eV. Of that relaxation, 0.16 eV is the correction for the cell's size, mostly for the ions' polarisation beyond it. The motion and its forces are only those within the cell. By the forces that set off that motion, the phonons' mean energy is 36 meV, and so the Huang–Rhys factor is 8.8. That makes the band 0.25 eV wide at half its height in the cold, and 0.32 eV at 300 K. The two states' parabolas cross 0.60 eV up, which is the classical barrier to capture without light. Any error in HSE06's gap passes into these energies.", "At a charge of −1 and −3 at least one starting structure didn't settle, or rearranged the whole cell, and is left out. Where W has a partly filled d or f shell, its levels are less sure, since r²SCAN misplaces such a shell. The spin isn't settled, since with three unpaired electrons the charge of −2 lies only about 0.05 eV higher than with one.", "These further numbers aren't settled. States at a charge of −1 and −3 aren't counted, since the whole cell rearranged. If they are counted, then by r²SCAN+rVV10's own states, at +1, 0, −1, −2 and −3, without the trapped one, (0/−1) lies 0.57 eV below the conduction-band bottom, and (−1/−3) lies 0.38 eV below the conduction-band bottom."], "on_the_method": {"known_error": "Twenty donors' levels were 0.15 eV from measured ones on average, but the seven deeper than 0.1 eV were 0.4 off and the worst 1.4; formation energies were 0.5 eV off for Schottky and Frenkel pairs, nearly all in halides, and a like calculation of neutral oxygen vacancies was 0.8 eV off."}}, "run_times": {"this_property": ["Our DFT code, r²SCAN single point (32 atoms, 3×3×3 k-mesh): 34 s on 4 vCPUs (AMD EPYC).", "Our DFT code, r²SCAN single point (32 atoms, 54 k-points): 22 s on 16 vCPUs (AMD EPYC).", "Our DFT code, r²SCAN single point with band energies, 3 runs (32 atoms): from 17 s (36 k-points, bands at 4 k-points) to 43 s (3×3×3 k-mesh, bands at 47 k-points) on 16 vCPUs, summing to 85 s.", "Our DFT code, HSE06 single point with band energies (32 atoms, 12 k-points, bands at 2 k-points): 3.9 min on 32 vCPUs (Intel Xeon).", "Our DFT code, r²SCAN DFPT Γ-point phonons, permittivity and Born charges with their ground state (32 atoms, 24 k-points, further k-points of its own for the field's response): 3.7 min on 16 vCPUs (AMD EPYC).", "pydefect, finite-size charge corrections, 31 runs: 2 to 3 s each on 4 vCPUs (Intel Xeon), summing to 65 s.", "Its runs, timed or not, include those on the perfect crystal, and any on an element, but not those behind its hull of competing phases."]}}